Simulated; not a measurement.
{"formula": "LaAlO3", "space_group": "R-3c", "property": "a dopant's or impurity's charge states, levels and formation energy", "of": {"defect": "Hf on La's site"}, "series": ["Guests on La's site in LaAlO3 (R-3c)", "Hf on La's site in different crystals"], "results": {"r²SCAN": {"method": {"name": "r²SCAN supercell at one k-point, searched from several starting structures in PBEsol, corrected for its size, and set against HSE06's band edges", "program": "VASP 6.6.1 for the supercells and the alignment of the band edges, and our DFT code for the host's permittivities, gap in HSE06 and competing phases, with our own scripts for the search, the relaxations and the size correction", "known_error": "As it's run here, against 33 measured levels of 4d and 5d metals on a site (21 in Si or Ge), this method was 0.18 eV off on average, or 14% of the gap (35% at worst), and mostly too high, where guessing mid-gap is 26% off. Any that it didn't find in the gap (5) count as at its edge. That passed our mark. As it's run here, 16 levels of single donors were 0.12 eV from measured ones on average, or 39% of their mean depth. It gave no value for 4 more, which may be the harder ones. The tests of the method as it's run here weren't blind: the calculation, and our rules for which values count, were refined after results on those cases had been seen, though nothing was fitted to them. With earlier builds and no larger supercell, a blind test missed our pass mark on 20 donors, whose depths were 0.15 eV from measured ones on average (75% of the mean depth). Formation energies were checked only for 8 interstitial 3d metals in Si, and were 0.43 eV (16%) from measured ones on average, and mostly too low.", "formation_energies": "They are VASP's, all raised by 0.02 eV, which is our DFT code's difference from it on single points at a charge of +1, each with its own elements. That is because VASP's PAW files here are lighter."}, "values": {"host_band_gap_in_HSE06_eV": 5.32, "stable_charges": [1, 0], "further_charges_may_be_stable": true, "transition_levels": [{"charges": "+1/0", "above_valence_band_eV": null, "below_conduction_band_eV": null}], "formation_energy_with_fermi_level_at_valence_band_top_eV": {"+1": -1.89, "0": null, "-1": 8.29}, "formation_energy_with_fermi_level_in_mid_gap_eV": 0.77, "growth_for_these_energies": {"favours_the_defect": "most", "chemical_potentials_from_elements_at_0_K_eV": {"Hf": -0.85, "La": -1.86}, "in_equilibrium_with": ["solid HfAl₂ from the Materials Project", "solid Al₂O₃ from the Materials Project", "solid HfO₂ from the Materials Project"]}, "unpaired_electrons": {"+1": 0, "0": 1}}, "bader_charges": {"method": "Bader's partition of r²SCAN's density in our DFT code, on VASP's structures and spins, in units of e. They are usually much smaller than formal charges.", "by_the_cell's_charge": {"+1": {"guest": 2.71, "atom_that_it_replaces": 2.15, "nearest_neighbours": [{"element": "O", "count": 6, "mean_charge": -1.55, "in_the_perfect_crystal": -1.58}]}}}, "second_code": {"method": "Our DFT code repeated the stable states in r²SCAN as single points on VASP's structures and spins, with its own PAW files and its own energies of the elements. It then searched each for a lower electronic state, with the spin free and the atoms held. The structures, the band edges, any change in a larger supercell and any hydrogen-like estimate are taken from the first calculation, so those aren't checked. For a localised carrier only the closed shell at its structure was repeated, since its energy is taken from that.", "formation_energy_from_the_elements_in_mid_gap": {"VASP_eV": 1.76, "dft_eV": 1.78, "difference_as_percent": 1.1}, "search_by_charge": {"+1": "It found no state more than 0.05 eV lower."}}}, "HSE06": {"method": {"name": "HSE06 supercell at one k-point, with the atoms relaxed from where r²SCAN left them after a search in PBEsol, and corrected for its size", "program": "Our DFT code, after the semilocal runs in VASP 6.6.1, with our own scripts for the search, the relaxations and the size correction", "known_error": "As it's run here, against 33 measured levels of 4d and 5d metals on a site (21 in Si or Ge), this method was 0.12 eV off on average, or 10% of the gap (32% at worst), and mostly too high, where guessing mid-gap is 26% off. Any that it didn't find in the gap (6) count as at its edge. That passed our mark. As it's run here, 19 levels of single donors were 0.10 eV from measured ones on average, or 32% of their mean depth. It gave no value for 1 more, which may be the harder ones. The tests of the method as it's run here weren't blind: the calculation, and our rules for which values count, were refined after results on those cases had been seen, though nothing was fitted to them. With an earlier build of VASP, no larger supercell and the atoms held, a blind test missed our pass mark on 20 donors, whose depths were 0.13 eV from measured ones on average (59% of the mean depth)."}, "values": {"host_band_gap_eV": 5.48, "stable_charges": [1, 0], "further_charges_may_be_stable": true, "transition_levels": [{"charges": "+1/0", "above_valence_band_eV": 4.86, "below_conduction_band_eV": 0.62}], "capture_of_a_carrier": {"charge_before": 0, "captures": "hole", "zero_phonon_line_eV": 4.86, "relaxation_energy_eV": 1.26, "mean_phonon_energy_meV": 54, "huang_rhys_factor": null, "classical_barrier_to_nonradiative_capture_eV": 2.56, "emission_peak_if_radiative_eV": 3.6, "emission_width_at_300_K_eV": 0.7}}}, "DD-RSH-CAM": {"method": {"name": "DD-RSH-CAM supercell at one k-point, with the atoms relaxed from where r²SCAN left them after a search in PBEsol, and corrected for its size", "program": "Our DFT code, after the semilocal runs in VASP 6.6.1, with our own scripts for the search, the relaxations and the size correction", "known_error": "As it's run here, against 31 measured levels of 4d and 5d metals on a site (21 in Si or Ge), this method was 0.17 eV off on average, or 13% of the gap (32% at worst), and mostly too high, where guessing mid-gap is 25% off. Any that it didn't find in the gap (6) count as at its edge. That passed our mark. It gave no value for 2 more. As it's run here, 20 levels of single donors were 0.15 eV from measured ones on average, or 50% of their mean depth, and mostly too deep. The tests of the method as it's run here weren't blind: the calculation, and our rules for which values count, were refined after results on those cases had been seen, though nothing was fitted to them. With an earlier build of VASP, no larger supercell and the atoms held, a blind test missed our pass mark on 17 donors, whose depths were 0.19 eV from measured ones on average (79% of the mean depth)."}, "values": {"host_band_gap_eV": 6.42, "stable_charges": [1, 0, -1], "further_charges_may_be_stable": true, "transition_levels": [{"charges": "+1/0", "above_valence_band_eV": 5.49, "below_conduction_band_eV": 0.93}, {"charges": "0/-1", "above_valence_band_eV": 6.4, "below_conduction_band_eV": 0.02}], "capture_of_a_carrier": {"charge_before": 0, "captures": "hole", "zero_phonon_line_eV": 5.49, "relaxation_energy_eV": 1.24, "mean_phonon_energy_meV": 59, "huang_rhys_factor": null, "classical_barrier_to_nonradiative_capture_eV": 3.64, "emission_peak_if_radiative_eV": 4.25, "emission_width_at_300_K_eV": 0.71}}}}, "agreement": "The functionals r²SCAN, HSE06 and DD-RSH-CAM agree that this defect can turn positive (a donor level), but not on whether it can also turn negative (an acceptor level): in r²SCAN and HSE06 it is stable at a charge of +1 and 0; in DD-RSH-CAM at +1, 0 and −1. A level counts here however deep it is, and needn't dope the crystal. Further charges may be stable in each. The one level that can be compared is (+1/0): HSE06 and DD-RSH-CAM put it 89% and 86% of the way up their gaps, and differ by 3% of the gap. Levels that aren't settled in r²SCAN are left out of this comparison, and may differ more. These results aren't independent: the hybrids start from r²SCAN's structures and spins, or from each other's, and try no other charge, and r²SCAN takes HSE06's band edges.", "formation_energy_from_the_elements_in_mid_gap": {"about": "The guest comes from its element at 0 K, and any atom that it replaces returns to its own, so no compound limits their chemical potentials. The Fermi level is in the middle of HSE06's gap, and each method has its own lowest charge there. The elements have r²SCAN's structures and magnetic orders in each method, but for weak moments and moves worth under 0.05 eV, and any change that r²SCAN found in a larger supercell is added in each. Unless it's noted otherwise, the r²SCAN and rev-vdW-DF2 values are VASP's, shifted by our DFT code's difference from it on single points in r²SCAN. The HSE06 value comes from the same code and supercells as its levels, with no dispersion forces. The rev-vdW-DF2 value comes from single points in VASP on r²SCAN's structures and spins, at each charge within 0.5 eV of the lowest in r²SCAN. HSE06's and rev-vdW-DF2's formation energies haven't been checked against measurements. HSE06's value rests on elemental Hf and La, and a hybrid is poorly suited to a metal with partly filled d bands.", "r²SCAN": {"program": "VASP, shifted towards our DFT code", "charge": 1, "energy_eV": 1.78}, "HSE06": {"program": "our DFT code", "charge": 1, "energy_eV": 1.71, "by_charge_with_fermi_level_at_valence_band_top_eV": {"+1": -1.03, "0": 3.83}}, "rev-vdW-DF2": {"program": "VASP, shifted towards our DFT code", "charge": 1, "energy_eV": 1.74}, "agreement": {"on_the_sign": "they agree", "spread_eV": 0.07, "spread_as_percent_of_the_mean_size": 4}}, "explaining_quantities": {"about": "These are for the first supercell, and the charges that came out stable, except those whose energy is only an estimate. Each functional relaxes from the last one's structure, and stops once it's predicted to gain under 8 meV more (16 in r²SCAN, after its first step), so distances may be a few hundredths of an Å off its own minimum, or still the last one's. One k-point can split bonds that should be equal, by as much as 6% for a soft centre in a narrow gap, and so a splitting of that size doesn't show a real distortion. A guest's move off its site may be false too. Orbitals are Kohn–Sham ones at the supercell's one k-point, which misses the band edges, and count from that functional's own valence-band top with no correction for the cell's charge, so they aren't transition levels. The nearest atoms needn't all be bonded.", "host_band_edges_on_r²SCAN's_structure_with_the_mean_potentials_aligned": {"r²SCAN": {"valence_band_top_eV": 0.0, "conduction_band_bottom_eV": 4.39}, "HSE06": {"valence_band_top_eV": -0.78, "conduction_band_bottom_eV": 4.54}}, "host_static_permittivity_in_r²SCAN_principal_values": [26.1, 26.1, 29.2], "r²SCAN": {"moments_and_shares": "within VASP's atomic spheres", "nearest_atoms_of_the_replaced_atom_Å": {"O": [2.52, 2.52, 2.52, 2.68, 2.68, 2.68, 2.68, 2.68, 2.68, 2.84, 2.85, 2.85]}, "by_charge": {"+1": {"nearest_atoms_Å": {"O": [2.2, 2.2, 2.22, 2.22, 2.23, 2.27, 2.73, 2.73, 2.8], "Al": [3.06, 3.07, 3.11]}, "guest_off_its_site_Å": 0.35, "largest_move_of_a_host_atom_Å": 0.55, "the_cell's_moment_μB": 0, "highest_filled_orbital": {"eV": -0.13, "percent_on_the_guest": 0}, "lowest_empty_orbital": {"eV": 4.62, "percent_on_the_guest": 33}}, "0": {"is_settled": false, "nearest_atoms_Å": {"O": [2.18, 2.18, 2.21, 2.21, 2.24, 2.29, 2.97, 3.03], "Al": [2.88, 2.89, 3.06, 3.07]}, "guest_off_its_site_Å": 0.72, "largest_move_of_a_host_atom_Å": 0.41, "percent_of_the_trapped_carrier_on_the_guest": 70}}}, "HSE06": {"moments_and_shares": "Hirshfeld's and Voronoi's, in our DFT code", "nearest_atoms_of_the_replaced_atom_Å": {"O": [2.49, 2.49, 2.5, 2.68, 2.68, 2.69, 2.69, 2.69, 2.69, 2.86, 2.88, 2.88]}, "by_charge": {"+1": {"nearest_atoms_Å": {"O": [2.21, 2.21, 2.22, 2.22, 2.22, 2.24, 2.75, 2.77, 2.8], "Al": [3.08, 3.08, 3.11]}, "guest_off_its_site_Å": 0.34, "largest_move_of_a_host_atom_Å": 0.54, "the_cell's_moment_μB": 0, "highest_filled_orbital": {"eV": -0.13, "percent_on_the_guest": 0}, "lowest_empty_orbital": {"eV": 5.78, "percent_on_the_guest": 15}}, "0": {"nearest_atoms_Å": {"O": [2.18, 2.2, 2.22, 2.23, 2.25, 2.27, 2.99, 3.02], "Al": [2.89, 2.9, 3.07, 3.06]}, "guest_off_its_site_Å": 0.73, "largest_move_of_a_host_atom_Å": 0.4, "the_cell's_moment_μB": 1, "moment_on_the_guest_μB": 0.59, "highest_filled_orbital": {"eV": 4.03, "percent_on_the_guest": 54}, "lowest_empty_orbital": {"eV": 5.7, "percent_on_the_guest": 6}}}}, "DD-RSH-CAM": {"moments_and_shares": "Hirshfeld's and Voronoi's, in our DFT code", "nearest_atoms_of_the_replaced_atom_Å": {"O": [2.5, 2.51, 2.51, 2.68, 2.68, 2.68, 2.69, 2.69, 2.69, 2.86, 2.86, 2.87]}, "by_charge": {"+1": {"nearest_atoms_Å": {"O": [2.21, 2.21, 2.21, 2.22, 2.22, 2.26, 2.74, 2.77, 2.81], "Al": [3.07, 3.08, 3.11]}, "guest_off_its_site_Å": 0.35, "largest_move_of_a_host_atom_Å": 0.54, "the_cell's_moment_μB": 0, "highest_filled_orbital": {"eV": -0.13, "percent_on_the_guest": 0}, "lowest_empty_orbital": {"eV": 6.83, "percent_on_the_guest": 13}}, "0": {"nearest_atoms_Å": {"O": [2.17, 2.18, 2.2, 2.21, 2.26, 2.29, 3.0, 3.03], "Al": [2.88, 2.89, 3.06, 3.06]}, "guest_off_its_site_Å": 0.75, "largest_move_of_a_host_atom_Å": 0.39, "the_cell's_moment_μB": 1, "moment_on_the_guest_μB": 0.61, "highest_filled_orbital": {"eV": 4.31, "percent_on_the_guest": 56}, "lowest_empty_orbital": {"eV": 6.72, "percent_on_the_guest": 5}}, "-1": {"nearest_atoms_Å": {"O": [2.19, 2.19, 2.2, 2.2, 2.31, 2.5, 2.76], "Al": [2.87, 2.92, 2.97, 3.05], "La": [3.0]}, "guest_off_its_site_Å": 0.81, "largest_move_of_a_host_atom_Å": 0.32, "the_cell's_moment_μB": 0, "highest_filled_orbital": {"eV": 5.32, "percent_on_the_guest": 42}, "lowest_empty_orbital": {"eV": 7.02, "percent_on_the_guest": 7}}}}}, "structure": {"host": {"relaxed_in": "r²SCAN", "relaxed_by": "our DFT code", "cell": {"a": 5.369, "c": 13.111}, "sites": [["La", "6a", 0, 0, 0.25], ["Al", "6b", 0, 0, 0], ["O", "18e", 0.47, 0, 0.25]], "starting_structure": "a measured one from the Crystallography Open Database"}, "defect_in_r²SCAN": {"supercell_vectors_Å": [[-5.369, 3.1, 8.74], [-5.369, -3.1, -8.74], [0.0, -6.199, 8.74]], "the_16_nearest_atoms_from_the_guest_by_charge_Å": {"+1": [["O", 0.1, -0.95, 1.98], ["O", -1.29, -0.23, -1.77], ["O", 1.18, -0.6, -1.78], ["O", -0.95, 1.99, 0.22], ["O", -1.09, -1.95, 0.04], ["O", 2.23, 0.22, 0.31], ["O", 1.48, -2.28, 0.18], ["O", -2.69, 0.1, 0.43], ["O", 0.27, 1.87, -2.06], ["Al", -2.64, -1.29, -0.87], ["Al", 0.05, 0.27, -3.06], ["Al", 0.06, -2.82, 1.29], ["Al", 2.71, -1.29, -0.85], ["O", 1.32, 1.35, 2.53], ["O", 1.58, 2.79, 0.16], ["O", -1.45, 1.09, 2.66]], "0, not settled": [["O", -1.39, 0.06, -1.68], ["O", 1.2, -1.81, 0.17], ["O", -1.41, -1.68, 0.24], ["O", 1.19, -0.15, -1.86], ["O", -0.03, -0.67, 2.14], ["O", 2.18, 0.57, 0.38], ["Al", -0.13, -2.5, 1.42], ["Al", 2.62, -0.9, -0.82], ["O", -2.88, 0.54, 0.45], ["O", 0.04, 2.29, -1.99], ["Al", -2.82, -0.89, -0.8], ["Al", -0.12, 0.66, -2.99], ["La", -0.14, -2.5, -1.95], ["O", -1.47, 2.88, 0.22], ["O", 1.23, 1.69, 2.66], ["O", 1.3, 3.14, 0.29]]}}}, "notes": {"on all the methods": ["Charges from +1 to −1 were calculated, in a supercell of 80 atoms whose images lie 10.7 Å apart. There, at one mean-value k-point, away from Γ, VASP relaxed 45 defect structures with PBEsol, and then, with r²SCAN, the best at each charge that the defect held. A relaxation stops, often at its first step in the second functional, once it is predicted to gain under 4 meV more in the first or 8 meV in the second (16 after its first step), and that gain is counted. One that runs out of steps may have up to 50 meV left. The size correction (after Kumagai and Oba) uses a static permittivity of 26 to 29 by axis. Of the structures in PBEsol, 24 began from random distortions, at charges of +1 and 0. Where PBEsol left other forms near the best there, the lowest few were relaxed in r²SCAN too. Last, six in PBEsol began from the best structure of a nearby charge. That stage found no clearly lower state that is counted.", "With r²SCAN, VASP also ran the states that are stable or nearly so in a larger supercell, of 200 atoms whose images lie 14.2 Å apart, but not every run there finished and came to rest. So they all keep the first cell's energies.", "Only the nearest neighbours are listed, so longer bonds may be left out.", "Every value leaves out spin–orbit coupling, which in r²SCAN hardly changes the host's gap. It is strong in the 5d shell of Hf, so any level or spin that involves that shell is less sure.", "The host was relaxed with its symmetry kept. On a coarser k-mesh that both codes took, VASP's gap with the supercell's PAW files differs from our DFT code's in HSE06 by +0.005 eV (+0.1%), and in DD-RSH-CAM by +0.012 eV (+0.2%).", "DD-RSH-CAM's share of exact exchange comes from the electronic permittivity in r²SCAN, and wasn't made self-consistent. Fitted to the screening in the random-phase approximation on r²SCAN's bands, its inverse range is 1.53 Å⁻¹.", "The search can still miss a lower structure. In 91 settled defects of a random sample, twelve further random starting structures at each charge that they held lowered the least energy at some Fermi level by over 0.1 eV in 11, in r²SCAN's first supercell. The median of those falls was 0.4 eV (17% of the gap), and the largest 1.9 eV. Counting unstable charges too, 27 of 424 states fell by over 0.1 eV. This record's values include no such further random structures.", "To scale any error here, 0.1 eV is 1.9% of this crystal's gap in HSE06. The tests and other runs of ours that the methods' notes cite mostly used earlier builds of the programs."], "on r²SCAN": ["Aligned by the mean electrostatic potential, HSE06's valence-band top lies 0.78 eV below r²SCAN's, and its conduction-band bottom 0.14 eV above r²SCAN's, whose gap is 4.39 eV with the supercell's settings. Unless it is said below, a deep level stays put while those edges move, so its depth changes by that edge's shift.", "It isn't known whether the defect can turn negative.", "At a charge of +1, it has 9 O at 2.20 to 2.80 Å, where La had 12 O at 2.52 to 2.85 Å (of which 3 O are now 3.16 to 3.22 Å away), and lies 0.3 Å off the site. At a charge of 0 the defect has the localised electron. 70% of its orbital is on one Hf, with 13% on one La nearby. The Hf's 9 bonds to O, of 2.20 to 2.80 Å, change by between −0.54 and +1.02 Å. The Hf moves 0.48 Å relative to those neighbours.", "At a charge of −1 it or the atoms near it can rearrange, but the best such structure that was found misses being stable by 0.65 eV where it comes nearest: it has 8 O at 2.19 to 2.99 Å, where La had 12 O at 2.52 to 2.85 Å (of which 4 O are now 3.38 to 3.48 Å away), and lies 0.8 Å off the site.", "The following capture's numbers are only for information, and aren't settled, since the energy of one of its two charges isn't. At a charge of 0 the defect can capture a hole from the valence-band top, which frees 4.22 eV. The atoms then move, by 7.2 amu^½ Å in mass-weighted distance, and give 1.11 eV to phonons, so the emission peaks at 3.11 eV. Of that relaxation, 0.41 eV is the correction for the cell's size, mostly for the ions' polarisation beyond it. The motion and its forces are only those within the cell. By the forces that set off that motion, the phonons' mean energy is 55 meV, and so the Huang–Rhys factor is 20. That makes the band 0.58 eV wide at half its height in the cold, and 0.66 eV at 300 K. The two states' parabolas cross 2.2 eV up, which is the classical barrier to capture without light. Any error in HSE06's gap passes into these energies.", "Where Hf has a partly filled d or f shell, its levels are less sure, since r²SCAN misplaces such a shell. Much of the conduction-band bottom lies on La, whose 4f levels r²SCAN misplaces, so the defect's levels are less sure than usual.", "At a charge of 0 the electron settles deeply on Hf, whose empty levels r²SCAN may put far too low, so that charge's energy and levels aren't settled.", "These numbers aren't settled, and are only for information. With the Fermi level at the valence-band top, the formation energy came out at 2.33 eV at a charge of 0. A localised carrier's energy is from an orbital of the distorted cell without it, and moves with its band edge from r²SCAN to HSE06. Counted from the valence-band top, the runs put the level (+1/0) at 4.22 eV.", "O₂ is taken as no richer than at 1000 K and 1 bar, and all else is at 0 K. With the Fermi level less than 1.89 eV above the valence-band top its energy is below zero, so it would form until it had pushed the Fermi level back.", "HSE06 often makes so wide a gap too narrow, by a few tenths of an eV or, in the widest, by over 2 eV, so levels may lie further from one edge or both than is given, and one just inside the true gap may be missed. The edges' error also passes into the formation energies of charged states, and of those with a shallow or localised carrier.", "The chemical potentials rest on energies at 0 K in r²SCAN, by our DFT code, of the elements, the host and any competing phases, each relaxed within its symmetry and searched for lower magnetic states in small cells. Those phases were picked from lists of known and predicted crystals by earlier calculations and learned potentials' estimates, so one may have been missed. Unmeasured cells that seem to be only the host with a little of the guest weren't counted."], "on HSE06": ["Our DFT code then relaxed the perfect cell and four of the defect's structures in HSE06, on the same lattice. The perfect cell's atoms moved by up to 0.03 Å, which gained 0.03 eV, and the defect's structures were given the same moves beforehand. The valence-band top and the gap of 5.48 eV are HSE06's by our DFT code for the crystal's own cell, whose atoms were relaxed likewise, but on a k-mesh and with its symmetry kept. That widened the gap by 0.16 eV.", "At each structure's end our DFT code searched for a lower electronic state, with the net spin free. The atoms were held in that search, so it can miss a state that is lower only once they have moved. For the states that count it found none more than 0.03 eV lower.", "As the Fermi level rises through the gap, the defect's charge goes from +1 to 0. (+1/0) lies 4.86 eV above the valence-band top and 0.62 eV below the conduction-band bottom. No negative state was found to be stable in the gap (but no starting structure put a second electron into the first one's distortion).", "Counting from the valence-band top, the study from r²SCAN's energies, in HSE06's gap of 5.32 eV on r²SCAN's structure, has (+1/0) at 4.22 eV. That study's energy at a charge of 0 isn't plain r²SCAN's, whose self-interaction tends to spread a carrier. The trapped electron's energy is taken from its orbital, as calculated in the same structure without that carrier. Not all of that study's levels are settled.", "At a charge of +1, it has 9 O at 2.21 to 2.80 Å, where La had 12 O at 2.49 to 2.87 Å (of which 3 O are now 3.16 to 3.21 Å away), and lies 0.3 Å off the site. At a charge of 0, with one unpaired electron and 59% of the atoms' spin on one Hf, it has 7 O at 2.18 to 2.99 Å, where La had 12 O at 2.49 to 2.87 Å (of which 5 O are now 3.02 to 3.42 Å away), and lies 0.7 Å off the site.", "The defect's own relaxation in HSE06 gained 0.03 eV at +1, 0.02 eV at 0 and 0.04 eV at −1. With self-interaction taken out, the study in r²SCAN traps an electron 1.10 eV from the conduction-band bottom, at a charge of 0. Methods can differ by half an eV or more on such a carrier, even on one structure.", "At a charge of 0 the defect can capture a hole from the valence-band top, which frees 4.86 eV. The atoms then move, by 7.5 amu^½ Å in mass-weighted distance, and give 1.26 eV to phonons, so the emission peaks at 3.60 eV. Of that relaxation, 0.42 eV is the correction for the cell's size, mostly for the ions' polarisation beyond it. The motion and its forces are only those within the cell. By the forces that set off that motion, the phonons' mean energy is 54 meV. That makes the band 0.62 eV wide at half its height in the cold, and 0.70 eV at 300 K. The two states' parabolas cross 2.6 eV up, which is the classical barrier to capture without light. Any error in HSE06's gap passes into these energies. Stiff modes rule the phonons' mean energy, and far softer ones the atoms' motion, so that Huang–Rhys factor can't be trusted. This isn't the light of a transition within Hf's own d or f shells, which wasn't calculated. This hybrid's light, as it's calculated here, wasn't checked against measurement.", "Where Hf has a partly filled d or f shell, its levels are less sure, since its starting structures and spins come from semilocal functionals, and a hybrid too can misplace such a shell. Much of the conduction-band bottom lies on La, whose 4f levels r²SCAN misplaces, so the defect's levels are less sure than usual.", "HSE06 often makes so wide a gap too narrow, by a few tenths of an eV or, in the widest, by over 2 eV, so levels may lie further from one edge or both than is given, and one just inside the true gap may be missed."], "on DD-RSH-CAM": ["Our DFT code then relaxed the perfect cell and four of the defect's structures in DD-RSH-CAM, on the same lattice. The perfect cell's atoms moved by up to 0.02 Å, which gained 0.02 eV, and the defect's structures were given the same moves beforehand. The valence-band top and the gap of 6.42 eV are DD-RSH-CAM's by our DFT code for the crystal's own cell, whose atoms were relaxed likewise, but on a k-mesh and with its symmetry kept. That widened the gap by 0.10 eV. DD-RSH-CAM's share of exact exchange falls from 100% at short range to 23% at long range, which is the inverse of the crystal's electronic permittivity, and is half way between at 0.3 Å.", "At each structure's end our DFT code searched for a lower electronic state, with the net spin free. The atoms were held in that search, so it can miss a state that is lower only once they have moved. For the states that count it found none more than 0.03 eV lower.", "As the Fermi level rises through the gap, the defect's charge goes from +1 to 0, then −1. (+1/0) lies 5.49 eV above the valence-band top and 0.93 eV below the conduction-band bottom. (0/−1) lies 6.40 eV above the valence-band top and 0.02 eV below the conduction-band bottom.", "Counting from the valence-band top, the study from r²SCAN's energies, in HSE06's gap of 5.3 eV, has (+1/0) at 4.22 eV. That puts (+1/0) 1.10 eV below HSE06's conduction-band bottom. That study's energy at a charge of 0 isn't plain r²SCAN's, whose self-interaction tends to spread a carrier. The trapped electron's energy is taken from its orbital, as calculated in the same structure without that carrier. Not all of that study's levels are settled.", "At a charge of +1, it has 9 O at 2.21 to 2.81 Å, where La had 12 O at 2.51 to 2.86 Å (of which 3 O are now 3.17 to 3.21 Å away), and lies 0.3 Å off the site. At a charge of 0, with one unpaired electron and 61% of the atoms' spin on one Hf, it has 7 O at 2.17 to 3.00 Å, where La had 12 O at 2.51 to 2.86 Å (of which 5 O are now 3.03 to 3.43 Å away), and lies 0.7 Å off the site. At a charge of −1, it has 8 O at 2.19 to 3.05 Å, where La had 12 O at 2.51 to 2.86 Å (of which 4 O are now 3.41 to 3.51 Å away), and lies 0.8 Å off the site.", "The defect's own relaxation in DD-RSH-CAM gained 0.02 eV at +1, 0.02 eV at 0 and 0.06 eV at −1. With self-interaction taken out, the study in r²SCAN traps an electron 1.10 eV from the conduction-band bottom, at a charge of 0. Methods can differ by half an eV or more on such a carrier, even on one structure.", "At a charge of 0 the defect can capture a hole from the valence-band top, which frees 5.49 eV. The atoms then move, by 7.7 amu^½ Å in mass-weighted distance, and give 1.24 eV to phonons, so the emission peaks at 4.25 eV. Of that relaxation, 0.45 eV is the correction for the cell's size, mostly for the ions' polarisation beyond it. The motion and its forces are only those within the cell. By the forces that set off that motion, the phonons' mean energy is 59 meV. That makes the band 0.64 eV wide at half its height in the cold, and 0.71 eV at 300 K. The two states' parabolas cross 3.6 eV up, which is the classical barrier to capture without light. Any error in DD-RSH-CAM's gap passes into these energies. Stiff modes rule the phonons' mean energy, and far softer ones the atoms' motion, so that Huang–Rhys factor can't be trusted. This isn't the light of a transition within Hf's own d or f shells, which wasn't calculated. This hybrid's light, as it's calculated here, wasn't checked against measurement.", "Where Hf has a partly filled d or f shell, its levels are less sure, since its starting structures and spins come from semilocal functionals, and a hybrid too can misplace such a shell. Much of the conduction-band bottom lies on La, whose 4f levels r²SCAN misplaces, so the defect's levels are less sure than usual.", "No starting structure put a second electron into the first one's distortion, so a state with two may lie lower than any here, which would deepen its level or add one.", "The level (0/−1) lies so near the conduction-band bottom that the charge −1 may not be stable. In our tests on oxides of Zn, Cd or main-group metals, DD-RSH-CAM's gap was usually wider than the measured one, in nine of them by 0.7 eV on average. So this gap may be too wide, and levels may lie nearer one edge or both than is given."]}, "run_times": ["HSE06 single point, with a search for lower states, in our DFT code, 2 runs (80 atoms): 145 to 240 s each on 8 vCPUs (AMD EPYC).", "HSE06 relaxation, with a search for lower states, in our DFT code, 5 runs (80 atoms): 300 to 2,391 s each on 8 vCPUs (AMD EPYC, Intel Xeon).", "HSE06 band edges of the host in our DFT code (10 atoms): 9 s on 16 vCPUs (AMD EPYC).", "HSE06 relaxation of the host's own cell in our DFT code (10 atoms): 35 s on 8 vCPUs (Intel Xeon).", "HSE06 band edges of the host in our DFT code (10 atoms): 36 s on 8 vCPUs (Intel Xeon).", "DD-RSH-CAM single point, with a search for lower states, in our DFT code, 2 runs (80 atoms): 211 to 349 s each on 8 vCPUs (AMD EPYC).", "DD-RSH-CAM relaxation, with a search for lower states, in our DFT code, 5 runs (80 atoms): 354 to 3,993 s each on 8 vCPUs (AMD EPYC, Intel Xeon).", "DD-RSH-CAM band edges of the host in our DFT code (10 atoms): 19 s on 16 vCPUs (AMD EPYC).", "DD-RSH-CAM relaxation of the host's own cell in our DFT code (10 atoms): 54 s on 8 vCPUs (Intel Xeon).", "DD-RSH-CAM band edges of the host in our DFT code (10 atoms): 38 s on 8 vCPUs (AMD EPYC).", "HSE06 single point of a reference in our DFT code, 2 runs (2 to 4 atoms): 61 to 67 s each on 8 vCPUs (AMD EPYC).", "r²SCAN single point, with a search for lower states, in our DFT code, 3 runs (80 atoms): 42 to 50 s each on 8 vCPUs (AMD EPYC).", "r²SCAN single point of a reference in our DFT code, 2 runs (2 to 4 atoms): 5 to 7 s each on 8 vCPUs (AMD EPYC)."]}